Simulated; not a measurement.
{"formula": "CoSnTeO6", "space_group": "P-31c", "property": "surface energy and band edges", "of": {"face": "(0 0 0 1)", "termination": "half a plane of Co, with 3 O at 1.17 Å beneath it as cut"}, "method": {"name": "r²SCAN+U (U = 2.3 eV on Co) on a slab", "program": "dft", "known_error": "Magnets with a gap are untested, and on ten faces of other crystals ionisation energies were on average 0.8 eV too low in r²SCAN and 0.4 eV off in HSE06, and up to 1.7 and 1.1 too low. No slab in those tests had a U."}, "notes": ["The slab was started in the crystal's magnetic order, and no other was tried at the face.", "The moments are sizes, for each element's outermost atoms, however deep those lie. Each is within a sphere whose radius is about 0.4 of its atom's shortest bond, so a change in that bond at the face changes the value by that alone.", "The cut leaves half of one plane on each side, and a face that ends in a whole plane can have very different values.", "The cut breaks 12.7 Co–O (2.17 Å) bonds per nm², for the two new faces together.", "In the slab's middle, the orbitals that have a U started from the crystal's own filling. Near its faces they went on from a thinner slab's, which had started from that too. The free atoms were slightly shaken. The outer ions' other fillings weren't searched, and one may lie lower.", "The slab is bare and stoichiometric. A learned potential (PET-OMat) chose its cut and starting positions, from which r²SCAN+U relaxed it, with its middle held. A reconstruction may have been missed.", "The values leave out spin–orbit coupling.", "The remaining notes are on the crystal's structure and ground state.", "In our tests on oxides, the gap in r²SCAN with a U missed measured ones by 0.5 eV on average, and was about as often too wide as too narrow.", "r²SCAN+U can choose the wrong magnetic order, or give one to a crystal that really has none."], "values": {"surface_energy_J_per_m2": 0.62, "ionisation_energy_eV": 7.44, "electron_affinity_eV": 5.18, "gap_at_face_eV": 2.26, "tensile_surface_stress_averaged_over_directions_N_per_m": -2.2, "outer_atoms_move_out_from_slab_middle_A": {"Co": -0.8}, "moment_within_spheres_of_topmost_atoms_μB": {"Co": 2.48}, "their_moment_within_spheres_in_the_crystal_μB": {"Co": 2.68}}, "structure": {"cell": {"a": 5.216, "c": 8.913}, "sites": [["Co", "2b", 0, 0, 0], ["Sn", "2c", "1/3", "2/3", 0.25], ["Te", "2d", "2/3", "1/3", 0.25], ["O", "12i", 0.0189, 0.3603, 0.631]], "relaxed_in": "r²SCAN+U (U = 2.3 eV on Co)", "starting_structure": "a calculated one from the Alexandria database", "slab": {"atoms": 108, "thickness_A": 26.7, "surface_cell": {"a": 5.22, "b": 9.03, "gamma": 90.0}}}, "ground_state": {"method": "r²SCAN+U", "program": "dft", "energy_above_hull_meV_per_atom": 63, "magnetic_order": "antiferromagnetic"}, "notes_on_the_results": {"notes": ["A calculation of the band edges in HSE06 failed."]}, "run_times": {"this_property": ["The learned potential PET-OMat, first guess at the structure, which DFT may not use (18 atoms): 8 s on 4 vCPUs (Intel Xeon).", "The learned potential PET-OMat, screening and relaxations of candidate slabs, 5 runs: from 6 s (at most 96 atoms) to 8.1 min (at most 96 atoms, 11 faces) on 16 vCPUs, summing to 18 min.", "r²SCAN+U relaxation in a fixed cell, 9 runs (spin-polarised): from 41 s (18 atoms, 64 k-points, 5 steps) to 22 min (180 atoms, 4 k-points, cell with vacuum, 6 steps) on 16 vCPUs (Intel Xeon), summing to 75 min.", "r²SCAN+U single point, 10 runs (spin-polarised): from 27 s (36 atoms, 36 k-points) to 7.7 min (180 atoms, 6 k-points, cell with vacuum) on 16 vCPUs, summing to 33 min.", "r²SCAN+U single point, 2 runs (18 atoms, spin-polarised): 44 s (64 k-points) and 69 s (90 k-points) on 4 vCPUs (Intel Xeon).", "r²SCAN+U single point with band energies, 3 runs (spin-polarised, cell with vacuum): from 7.0 min (108 atoms, 8 k-points, bands at 22 k-points) to 33 min (180 atoms, 6 k-points, bands at 14 k-points) on 16 vCPUs (Intel Xeon), summing to 55 min.", "r²SCAN+U single point with band energies (18 atoms, 48 k-points, bands at 1 k-point, spin-polarised): 28 s on 4 vCPUs (Intel Xeon).", "HSE06 single point (18 atoms, 48 k-points, spin-polarised): 67 s on 16 vCPUs (Intel Xeon).", "HSE06 single point, unfinished, 2 runs (72 atoms, spin-polarised, cell with vacuum): 10 h (6 k-points) and 20 h (3 k-points) on 16 vCPUs (Intel Xeon).", "HSE06 single point, out of memory (126 atoms, 2 k-points, spin-polarised, cell with vacuum): 19 s on 16 vCPUs (Intel Xeon).", "Together these used 529 vCPU-hours.", "These runs were for 3 cuts of its faces together."]}}